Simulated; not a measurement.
{"formula": "K2GeBr4", "space_group": "Fdd2", "property": "band gap", "method": {"name": "HSE06, without phonons or spin–orbit coupling, but for the values that name the coupling", "program": "dft"}, "notes": ["HSE06's band edges were sought on its k-mesh, at points where the ground state's bands lie at or near their edges, and where its own levels pointed to a narrower gap. So a place that symmetry doesn't fix is usually taken from those bands, and is only rough.", "Coordinates of k are in the reciprocal axes of the conventional cell."], "caution": "The crystal's structure or ground state is in some doubt; see the notes after the results.", "structure": {"cell": {"a": 14.421, "b": 12.462, "c": 10.461}, "sites": [["K", "16b", 0.0373, 0.193, 0], ["Ge", "8a", 0, 0, 0.3018], ["Br", "16b", 0.1053, 0.2004, 0.2942], ["Br", "16b", 0.1186, 0.4294, 0.9552]], "relaxed_in": "r²SCAN+rVV10", "starting_structure": "a calculated one from the Alexandria database"}, "values": {"band_gap_eV": 4.13, "gap_type": "indirect", "valence_top_at": "near k = (0, 0, 0.57)", "conduction_bottom_at": "near k = (0.73, 0, 0)", "least_direct_gap_eV": 4.18, "least_direct_gap_at": "near k = (0.67, 0, 0)", "band_gap_with_spin_orbit_eV": 4.05}, "ground_state": {"method": "r²SCAN+rVV10", "program": "dft", "energy_above_hull_meV_per_atom": 41, "band_gap_eV": 3.58, "magnetic_order": "none"}, "notes_on_the_results": {"notes": ["The gap with spin–orbit coupling is HSE06's, less the 0.08 eV that the coupling takes from the gap in r²SCAN on this structure.", "The remaining notes are on the crystal's structure and ground state.", "The crystal's relaxation moved far from the starting structure."], "on_the_method": {"known_error": "In our tests on ten ionic halides to which it gave 4 to 6 eV, HSE06 was 1.1 to 2.6 eV narrower than the measured band gap."}}, "run_times": {"this_property": ["HSE06 single point with band energies (14 atoms, 16 k-points, bands at 4 k-points): 57 s on 16 vCPUs (Intel Xeon).", "r²SCAN single point, 2 runs (14 atoms): 12 s (3×3×3 k-mesh) and 37 s (105 k-points) on 4 vCPUs (Intel Xeon).", "r²SCAN single point with band energies (14 atoms, 3×3×3 k-mesh, bands at 51 k-points): 12 s on 16 vCPUs (Intel Xeon).", "r²SCAN single point with band energies (14 atoms, 3×3×3 k-mesh, bands at 24 k-points): 27 s on 4 vCPUs (Intel Xeon).", "r²SCAN+SOC single point with band energies (14 atoms, 3×3×3 k-mesh, with a search for the band edges over many further k-points): 28 s on 16 vCPUs (AMD EPYC).", "Together these used 31 vCPU-minutes.", "Of these, the runs added for a study of the band edges with spin–orbit coupling (methods run: r²SCAN, r²SCAN+SOC) used 16 vCPU-minutes.", "A calculation may also rest on runs that weren't added for it."]}}